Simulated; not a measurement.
{"material": "amorphous Al₀.₇Ca₀.₃O₁.₃₅ on 4H-SiC", "family": "amorphous insulators on GaN and silicon carbide", "design": {"channel": "4H-SiC", "host": "Al", "guest": "Ca", "share": 0.3, "nitrogen": 0}, "what": "one periodic stack of amorphous Al₀.₇Ca₀.₃O₁.₃₅ and 4H-SiC(0001), with two interfaces", "formula": "Al34Ca14C120H24O77Si120", "method": "Quenched from the melt with the learned potential PET-MAD, and partly relaxed in r²SCAN with the channel's inner planes held. The barriers use this stack's line-up, HSE06 edges for the channel, and dielectric-dependent PBE0 edges for the vibrating glass. The channel is two mirrored halves, whose backs are capped with hydrogen and face each other across a gap.", "check_against_measurements": {"summary": "Barriers for holes were compared with 18 photoemission values from three groups, mostly of simple oxides on GaN. A change of insulator within one group's values was 0.63 eV off, against 1.03 eV for predicting no change, but among the metal oxides alone it was hardly better than predicting no change. Barriers for electrons failed the same check (1.6 eV off, no better than no change), and oxynitrides, the interface's own dipole and the other properties are unchecked.", "properties": {"barrier for holes": {"bar": "missed, with an error in a change of 0.63 eV, where 0.5 was allowed and predicting no change gives 1.03", "least_change_taken_as_resolved": "0.65 eV"}}, "failed": {"barrier for electrons": "an error in a change of 1.63 eV, against a bar of 0.50 and 1.60 for predicting no change"}}, "known_limit": "Against 12 measured cases on GaN and SiC, ten of this method's conduction edges were within about 0.8 eV, as often high as low. MgO's was about 3 eV too low, and that of an oxide of Al and Ti 1.5 eV too high. So a change in the barrier for electrons between insulators was no better than predicting none.", "caveats": ["By our own rule, a cell is partly crystallised if its cations' strongest Bragg peak is over half a perfect crystal's. Glassy ones have 0.15 to 0.4 of it, and some lie between.", "The hybrid's gaps of these glasses can miss those of real films by about 2 eV either way. Silica's is 9.9 eV against a measured 8.9 (Afanas'ev and Stesmans, 2000), and MgO's barriers on GaN are 2.3 eV for holes and 0.1 for electrons, against a measured 1.2 and 2.8 (Supardan and colleagues, 2019)."], "against_photoemission": "This very pair wasn't compared. In the check's Al₂O₃ on 4H-SiC, the insulator's conduction edge over the channel's valence edge is 0.82 eV below one group's measured value, and the barrier for holes is 0.71 eV above one group's measured value. This design may miss by another amount.", "quench_ps": 14.1, "partly_crystallised": false, "strongest_bragg_peak_of_the_cations": 0.213, "barriers_ev": {"electrons": 0.852, "holes": 2.879}, "r2scan_gap_at_one_k_point_ev": 2.888, "largest_force_left_ev_angstrom": 0.031, "structure_from_learned_potential": {"lattice_angstrom": [[9.228, 5.328, 0.0], [-9.228, 5.328, 0.0], [0.0, 0.0, 46.765]], "sites_fractional": [["Si", 0.0054, 0.5045, 0.5849], ["Si", 0.1665, 0.8354, 0.5855], ["Si", 0.9974, 0.993, 0.5862], ["Si", 0.1647, 0.339, 0.587], ["Si", 0.3362, 0.6764, 0.5857], ["Si", 0.3343, 0.1768, 0.588], ["Si", 0.5064, 0.5095, 0.5886], ["Si", 0.6652, 0.8377, 0.5854], ["Si", 0.503, 0.007, 0.5853], ["Si", 0.6718, 0.3345, 0.5862], ["Si", 0.8358, 0.6657, 0.5856], ["Si", 0.8369, 0.1677, 0.5845], ["C", 0.1689, 0.6706, 0.5717], ["C", 0.3341, 0.0065, 0.5738], ["C", 0.1644, 0.1691, 0.5741], ["C", 0.3368, 0.5049, 0.5743], ["C", 0.5017, 0.8396, 0.5717], ["C", 0.5048, 0.3404, 0.5744], ["C", 0.6699, 0.6713, 0.5734], ["C", 0.8344, 0.0001, 0.5723], ["C", 0.6694, 0.1694, 0.5719], ["C", 0.8358, 0.5005, 0.5723], ["C", 0.0005, 0.8314, 0.5716], ["C", 0.0012, 0.3366, 0.5719], ["Si", 0.167, 0.6673, 0.5318], ["Si", 0.3332, 0.0013, 0.5327], ["Si", 0.1662, 0.1671, 0.533], ["Si", 0.3342, 0.5007, 0.533], ["Si", 0.5002, 0.8344, 0.5318], ["Si", 0.5007, 0.3349, 0.533], ["Si", 0.6669, 0.6672, 0.5325], ["Si", 0.8335, 0.9997, 0.532], ["Si", 0.6669, 0.1671, 0.5318], ["Si", 0.8336, 0.4999, 0.532], ["Si", 1.0, 0.8328, 0.5318], ["Si", 0.0003, 0.3339, 0.5318], ["C", 0.1667, 0.5, 0.5188], ["C", 0.3333, 0.8333, 0.5188], ["C", 0.1667, 1.0, 0.5188], ["C", 0.3333, 0.3333, 0.5188], ["C", 0.5, 0.6667, 0.5188], ["C", 0.5, 0.1667, 0.5188], ["C", 0.6667, 0.5, 0.5188], ["C", 0.8333, 0.8333, 0.5188], ["C", 0.6667, 1.0, 0.5188], ["C", 0.8333, 0.3333, 0.5188], ["C", 0.0, 0.6667, 0.5188], ["C", 0.0, 0.1667, 0.5188], ["Si", 0.1667, 0.5, 0.4783], ["Si", 0.3333, 0.8333, 0.4783], ["Si", 0.1667, 1.0, 0.4783], ["Si", 0.3333, 0.3333, 0.4783], ["Si", 0.5, 0.6667, 0.4783], ["Si", 0.5, 0.1667, 0.4783], ["Si", 0.6667, 0.5, 0.4783], ["Si", 0.8333, 0.8333, 0.4783], ["Si", 0.6667, 1.0, 0.4783], ["Si", 0.8333, 0.3333, 0.4783], ["Si", 0.0, 0.6667, 0.4783], ["Si", 0.0, 0.1667, 0.4783], ["C", 0.1667, 0.6667, 0.4648], ["C", 0.3333, 0.0, 0.4648], ["C", 0.1667, 0.1667, 0.4648], ["C", 0.3333, 0.5, 0.4648], ["C", 0.5, 0.8333, 0.4648], ["C", 0.5, 0.3333, 0.4648], ["C", 0.6667, 0.6667, 0.4648], ["C", 0.8333, 0.0, 0.4648], ["C", 0.6667, 0.1667, 0.4648], ["C", 0.8333, 0.5, 0.4648], ["C", 0.0, 0.8333, 0.4648], ["C", 0.0, 0.3333, 0.4648], ["Si", 0.1667, 0.6667, 0.4245], ["Si", 0.3333, 0.0, 0.4245], ["Si", 0.1667, 0.1667, 0.4245], ["Si", 0.3333, 0.5, 0.4245], ["Si", 0.5, 0.8333, 0.4245], ["Si", 0.5, 0.3333, 0.4245], ["Si", 0.6667, 0.6667, 0.4245], ["Si", 0.8333, 0.0, 0.4245], ["Si", 0.6667, 0.1667, 0.4245], ["Si", 0.8333, 0.5, 0.4245], ["Si", 0.0, 0.8333, 0.4245], ["Si", 0.0, 0.3333, 0.4245], ["C", 1.0, 0.5, 0.4111], ["C", 0.1667, 0.8333, 0.4111], ["C", 0.0, 0.0, 0.4111], ["C", 0.1667, 0.3333, 0.4111], ["C", 0.3333, 0.6667, 0.4111], ["C", 0.3333, 0.1667, 0.4111], ["C", 0.5, 0.5, 0.4111], ["C", 0.6667, 0.8333, 0.4111], ["C", 0.5, 1.0, 0.4111], ["C", 0.6667, 0.3333, 0.4111], ["C", 0.8333, 0.6667, 0.4111], ["C", 0.8333, 0.1667, 0.4111], ["Si", 1.0, 0.5, 0.3706], ["Si", 0.1667, 0.8333, 0.3706], ["Si", 0.0, 0.0, 0.3706], ["Si", 0.1667, 0.3333, 0.3706], ["Si", 0.3333, 0.6667, 0.3706], ["Si", 0.3333, 0.1667, 0.3706], ["Si", 0.5, 0.5, 0.3706], ["Si", 0.6667, 0.8333, 0.3706], ["Si", 0.5, 1.0, 0.3706], ["Si", 0.6667, 0.3333, 0.3706], ["Si", 0.8333, 0.6667, 0.3706], ["Si", 0.8333, 0.1667, 0.3706], ["C", 0.1667, 0.6667, 0.3571], ["C", 0.3333, 0.0, 0.3571], ["C", 0.1667, 0.1667, 0.3571], ["C", 0.3333, 0.5, 0.3571], ["C", 0.5, 0.8333, 0.3571], ["C", 0.5, 0.3333, 0.3571], ["C", 0.6667, 0.6667, 0.3571], ["C", 0.8333, 0.0, 0.3571], ["C", 0.6667, 0.1667, 0.3571], ["C", 0.8333, 0.5, 0.3571], ["C", 0.0, 0.8333, 0.3571], ["C", 0.0, 0.3333, 0.3571], ["H", 0.1667, 0.6667, 0.3343], ["H", 0.3333, 0.0, 0.3343], ["H", 0.1667, 0.1667, 0.3343], ["H", 0.3333, 0.5, 0.3343], ["H", 0.5, 0.8333, 0.3343], ["H", 0.5, 0.3333, 0.3343], ["H", 0.6667, 0.6667, 0.3343], ["H", 0.8333, 0.0, 0.3343], ["H", 0.6667, 0.1667, 0.3343], ["H", 0.8333, 0.5, 0.3343], ["H", 0.0, 0.8333, 0.3343], ["H", 0.0, 0.3333, 0.3343], ["Si", 0.0031, 0.4993, 0.9984], ["Si", 0.1646, 0.834, 0.9982], ["Si", 0.008, 0.0069, 0.0008], ["Si", 0.1681, 0.3335, 0.0015], ["Si", 0.3355, 0.6675, 0.9994], ["Si", 0.3386, 0.1696, 0.0015], ["Si", 0.5046, 0.5016, 0.0005], ["Si", 0.6667, 0.8331, 0.9993], ["Si", 0.4978, 0.9985, 0.9999], ["Si", 0.6637, 0.3301, 1.0], ["Si", 0.8341, 0.6704, 1.0], ["Si", 0.8261, 0.1621, 0.998], ["C", 0.1669, 0.6676, 0.0122], ["C", 0.3315, 0.9988, 0.0129], ["C", 0.1711, 0.1701, 0.0144], ["C", 0.3349, 0.5006, 0.0135], ["C", 0.5006, 0.8327, 0.0134], ["C", 0.5023, 0.3349, 0.0147], ["C", 0.6682, 0.6691, 0.0137], ["C", 0.8356, 0.0013, 0.0121], ["C", 0.6655, 0.1656, 0.0137], ["C", 0.8352, 0.5005, 0.0116], ["C", 0.0013, 0.8363, 0.0137], ["C", 0.9972, 0.3303, 0.0123], ["Si", 0.1666, 0.667, 0.0532], ["Si", 0.3329, 0.9993, 0.0536], ["Si", 0.1674, 0.1673, 0.0545], ["Si", 0.3338, 0.5004, 0.0539], ["Si", 0.5, 0.833, 0.0536], ["Si", 0.5006, 0.3336, 0.0543], ["Si", 0.667, 0.6675, 0.0539], ["Si", 0.8334, 0.0003, 0.0533], ["Si", 0.6666, 0.1665, 0.0537], ["Si", 0.8341, 0.5001, 0.0531], ["Si", 0.0002, 0.8338, 0.0538], ["Si", 0.9988, 0.3325, 0.0534], ["C", 0.1667, 0.5, 0.0672], ["C", 0.3333, 0.8333, 0.0672], ["C", 0.1667, 1.0, 0.0672], ["C", 0.3333, 0.3333, 0.0672], ["C", 0.5, 0.6667, 0.0672], ["C", 0.5, 0.1667, 0.0672], ["C", 0.6667, 0.5, 0.0672], ["C", 0.8333, 0.8333, 0.0672], ["C", 0.6667, 1.0, 0.0672], ["C", 0.8333, 0.3333, 0.0672], ["C", 0.0, 0.6667, 0.0672], ["C", 0.0, 0.1667, 0.0672], ["Si", 0.1667, 0.5, 0.1077], ["Si", 0.3333, 0.8333, 0.1077], ["Si", 0.1667, 1.0, 0.1077], ["Si", 0.3333, 0.3333, 0.1077], ["Si", 0.5, 0.6667, 0.1077], ["Si", 0.5, 0.1667, 0.1077], ["Si", 0.6667, 0.5, 0.1077], ["Si", 0.8333, 0.8333, 0.1077], ["Si", 0.6667, 1.0, 0.1077], ["Si", 0.8333, 0.3333, 0.1077], ["Si", 0.0, 0.6667, 0.1077], ["Si", 0.0, 0.1667, 0.1077], ["C", 0.1667, 0.6667, 0.1212], ["C", 0.3333, 0.0, 0.1212], ["C", 0.1667, 0.1667, 0.1212], ["C", 0.3333, 0.5, 0.1212], ["C", 0.5, 0.8333, 0.1212], ["C", 0.5, 0.3333, 0.1212], ["C", 0.6667, 0.6667, 0.1212], ["C", 0.8333, 0.0, 0.1212], ["C", 0.6667, 0.1667, 0.1212], ["C", 0.8333, 0.5, 0.1212], ["C", 0.0, 0.8333, 0.1212], ["C", 0.0, 0.3333, 0.1212], ["Si", 0.1667, 0.6667, 0.1615], ["Si", 0.3333, 0.0, 0.1615], ["Si", 0.1667, 0.1667, 0.1615], ["Si", 0.3333, 0.5, 0.1615], ["Si", 0.5, 0.8333, 0.1615], ["Si", 0.5, 0.3333, 0.1615], ["Si", 0.6667, 0.6667, 0.1615], ["Si", 0.8333, 0.0, 0.1615], ["Si", 0.6667, 0.1667, 0.1615], ["Si", 0.8333, 0.5, 0.1615], ["Si", 0.0, 0.8333, 0.1615], ["Si", 0.0, 0.3333, 0.1615], ["C", 1.0, 0.5, 0.1749], ["C", 0.1667, 0.8333, 0.1749], ["C", 0.0, 0.0, 0.1749], ["C", 0.1667, 0.3333, 0.1749], ["C", 0.3333, 0.6667, 0.1749], ["C", 0.3333, 0.1667, 0.1749], ["C", 0.5, 0.5, 0.1749], ["C", 0.6667, 0.8333, 0.1749], ["C", 0.5, 1.0, 0.1749], ["C", 0.6667, 0.3333, 0.1749], ["C", 0.8333, 0.6667, 0.1749], ["C", 0.8333, 0.1667, 0.1749], ["Si", 1.0, 0.5, 0.2154], ["Si", 0.1667, 0.8333, 0.2154], ["Si", 0.0, 0.0, 0.2154], ["Si", 0.1667, 0.3333, 0.2154], ["Si", 0.3333, 0.6667, 0.2154], ["Si", 0.3333, 0.1667, 0.2154], ["Si", 0.5, 0.5, 0.2154], ["Si", 0.6667, 0.8333, 0.2154], ["Si", 0.5, 1.0, 0.2154], ["Si", 0.6667, 0.3333, 0.2154], ["Si", 0.8333, 0.6667, 0.2154], ["Si", 0.8333, 0.1667, 0.2154], ["C", 0.1667, 0.6667, 0.2288], ["C", 0.3333, 0.0, 0.2288], ["C", 0.1667, 0.1667, 0.2288], ["C", 0.3333, 0.5, 0.2288], ["C", 0.5, 0.8333, 0.2288], ["C", 0.5, 0.3333, 0.2288], ["C", 0.6667, 0.6667, 0.2288], ["C", 0.8333, 0.0, 0.2288], ["C", 0.6667, 0.1667, 0.2288], ["C", 0.8333, 0.5, 0.2288], ["C", 0.0, 0.8333, 0.2288], ["C", 0.0, 0.3333, 0.2288], ["H", 0.1667, 0.6667, 0.2517], ["H", 0.3333, 0.0, 0.2517], ["H", 0.1667, 0.1667, 0.2517], ["H", 0.3333, 0.5, 0.2517], ["H", 0.5, 0.8333, 0.2517], ["H", 0.5, 0.3333, 0.2517], ["H", 0.6667, 0.6667, 0.2517], ["H", 0.8333, 0.0, 0.2517], ["H", 0.6667, 0.1667, 0.2517], ["H", 0.8333, 0.5, 0.2517], ["H", 0.0, 0.8333, 0.2517], ["H", 0.0, 0.3333, 0.2517], ["O", 0.6009, 0.4222, 0.8595], ["Al", 0.2033, 0.1956, 0.9466], ["Ca", 0.6724, 0.912, 0.7029], ["O", 0.5195, 0.6353, 0.8896], ["Al", 0.7728, 0.274, 0.7389], ["O", 0.9025, 0.9279, 0.8131], ["O", 0.6791, 0.3677, 0.729], ["Ca", 0.1977, 0.1633, 0.8419], ["O", 0.796, 0.7895, 0.6637], ["O", 0.0202, 0.5171, 0.6206], ["O", 0.2498, 0.8237, 0.7886], ["O", 0.437, 0.3873, 0.6991], ["O", 0.506, 0.7221, 0.6683], ["Al", 0.4658, 0.03, 0.7138], ["Al", 0.6767, 0.5237, 0.8272], ["Ca", 0.4068, 0.6011, 0.7993], ["Al", 0.1723, 0.693, 0.6432], ["O", 0.9449, 0.3595, 0.7215], ["Al", 0.9491, 0.0184, 0.9018], ["Ca", 0.4555, 0.258, 0.7705], ["O", 0.1345, 0.646, 0.8427], ["Al", 0.183, 0.4966, 0.9492], ["O", 0.8516, 0.1071, 0.9023], ["O", 0.3258, 0.6489, 0.9647], ["O", 0.0841, 0.2807, 0.6735], ["O", 0.3353, 0.8324, 0.6641], ["O", 0.6995, 0.0144, 0.8511], ["Al", 0.0273, 0.0311, 0.7855], ["O", 0.1434, 0.9189, 0.8356], ["O", 0.1819, 0.5631, 0.6671], ["Al", 0.8677, 0.0351, 0.8401], ["Al", 0.953, 0.5339, 0.8486], ["Al", 0.5786, 0.3454, 0.6963], ["O", 0.8843, 0.3793, 0.825], ["O", 0.6404, 0.8319, 0.6207], ["O", 0.7967, 0.1429, 0.9628], ["O", 0.5187, 0.021, 0.6209], ["O", 0.0533, 0.9283, 0.7604], ["O", 0.3383, 0.7099, 0.62], ["Al", 0.9577, 0.8382, 0.8391], ["Al", 0.3485, 0.4324, 0.7244], ["Al", 0.1763, 0.864, 0.758], ["O", 0.539, 0.8361, 0.8009], ["O", 0.0008, 0.2067, 0.8307], ["O", 0.6459, 0.32, 0.9653], ["Al", 0.3443, 0.6974, 0.6889], ["Ca", 0.378, 0.7324, 0.8901], ["Al", 0.1876, 0.2981, 0.7702], ["O", 0.6467, 0.4026, 0.7996], ["O", 0.3959, 0.8855, 0.8473], ["O", 0.0921, 0.9579, 0.6703], ["O", 0.8663, 0.3448, 0.6597], ["Ca", 0.0937, 0.02, 0.7144], ["O", 0.9075, 0.0614, 0.7074], ["O", 0.169, 0.3304, 0.9653], ["O", 0.9433, 0.9621, 0.8648], ["Al", 0.5522, 0.9604, 0.8268], ["Ca", 0.9127, 0.0488, 0.6555], ["O", 0.3453, 0.1888, 0.9663], ["O", 0.1532, 0.3535, 0.6218], ["Al", 0.6304, 0.6952, 0.6457], ["O", 0.7077, 0.4683, 0.6727], ["O", 0.8632, 0.6464, 0.8357], ["O", 0.1578, 0.4343, 0.7875], ["O", 0.916, 0.859, 0.9186], ["Ca", 0.8255, 0.3373, 0.9327], ["O", 0.8352, 0.6476, 0.6208], ["Al", 0.9938, 0.845, 0.9502], ["Ca", 0.9073, 0.5667, 0.7044], ["Al", 0.0143, 0.2493, 0.7085], ["Al", 0.4922, 0.5089, 0.8643], ["O", 0.1566, 0.8278, 0.6207], ["O", 0.4984, 0.9903, 0.9656], ["O", 0.6505, 0.4453, 0.9186], ["O", 0.6388, 0.0947, 0.732], ["O", 0.8398, 0.1631, 0.6194], ["O", 0.8419, 0.694, 0.9653], ["Al", 0.634, 0.9761, 0.9479], ["Al", 0.502, 0.8662, 0.6432], ["O", 0.9909, 0.1682, 0.775], ["Ca", 0.666, 0.673, 0.9291], ["O", 0.3405, 0.0212, 0.7418], ["O", 0.6577, 0.2114, 0.8935], ["O", 0.9784, 0.954, 0.62], ["O", 0.8351, 0.3007, 0.7749], ["Al", 0.251, 0.3553, 0.9012], ["O", 0.9934, 0.6621, 0.661], ["O", 0.4808, 0.1559, 0.6879], ["O", 0.5235, 0.5027, 0.9661], ["O", 0.0434, 0.025, 0.9651], ["O", 0.3362, 0.1979, 0.6224], ["O", 0.8782, 0.4824, 0.8822], ["O", 0.3092, 0.3702, 0.8658], ["O", 0.3621, 0.3311, 0.9253], ["Al", 0.9652, 0.8117, 0.6473], ["O", 0.1209, 0.1645, 0.911], ["O", 0.5821, 0.1149, 0.8056], ["O", 0.0895, 0.716, 0.7348], ["O", 0.5199, 0.533, 0.6243], ["O", 0.2035, 0.4833, 0.9129], ["O", 0.3143, 0.5712, 0.7176], ["Al", 0.2314, 0.8184, 0.8277], ["O", 0.5497, 0.581, 0.829], ["Al", 0.0532, 0.3961, 0.6496], ["Al", 0.7254, 0.2949, 0.8039], ["Al", 0.6855, 0.0668, 0.8884], ["Ca", 0.4896, 0.9396, 0.7674], ["O", 0.1677, 0.2782, 0.7305], ["Al", 0.8327, 0.4933, 0.6443], ["Ca", 0.132, 0.5464, 0.7478], ["O", 0.6955, 0.3297, 0.6215], ["O", 0.4358, 0.8504, 0.7148], ["Ca", 0.3237, 0.3615, 0.6525], ["O", 0.0191, 0.485, 0.9629], ["O", 0.6632, 0.8405, 0.964], ["O", 0.2211, 0.1762, 0.7924], ["Al", 0.7156, 0.1837, 0.6418], ["Al", 0.6901, 0.3865, 0.887], ["O", 0.6582, 0.0235, 0.6634], ["Al", 0.9789, 0.3017, 0.8009], ["Al", 0.5163, 0.3557, 0.9458], ["O", 0.3842, 0.4257, 0.7616], ["O", 0.5718, 0.9265, 0.9123], ["Ca", 0.3135, 0.0253, 0.6517], ["O", 0.1422, 0.8341, 0.9636]]}, "structure_after_r2scan": {"lattice_angstrom": [[9.228, 5.328, 0.0], [-9.228, 5.328, 0.0], [0.0, 0.0, 46.765]], "sites_fractional": [["Si", 0.0028, 0.5026, 0.5848], ["Si", 0.1641, 0.8335, 0.5854], ["Si", 0.9949, 0.9912, 0.5862], ["Si", 0.1623, 0.337, 0.587], ["Si", 0.3334, 0.6744, 0.5857], ["Si", 0.3319, 0.1745, 0.588], ["Si", 0.5035, 0.5071, 0.5883], ["Si", 0.6625, 0.8357, 0.5854], ["Si", 0.5006, 0.005, 0.5853], ["Si", 0.6692, 0.3325, 0.5859], ["Si", 0.8331, 0.6642, 0.5854], ["Si", 0.8347, 0.1664, 0.5847], ["C", 0.1666, 0.6688, 0.5716], ["C", 0.3321, 0.0046, 0.5738], ["C", 0.1623, 0.1673, 0.5741], ["C", 0.3344, 0.5034, 0.5743], ["C", 0.4993, 0.8377, 0.5717], ["C", 0.5025, 0.3384, 0.5744], ["C", 0.6676, 0.6699, 0.5733], ["C", 0.8322, 0.9989, 0.5725], ["C", 0.6674, 0.1677, 0.5719], ["C", 0.8335, 0.4991, 0.5723], ["C", 0.9985, 0.8301, 0.5716], ["C", 0.9989, 0.335, 0.5719], ["Si", 0.1666, 0.667, 0.5318], ["Si", 0.3329, 0.001, 0.5327], ["Si", 0.1656, 0.1666, 0.533], ["Si", 0.3337, 0.5004, 0.533], ["Si", 0.4998, 0.8341, 0.5318], ["Si", 0.5004, 0.3345, 0.533], ["Si", 0.6666, 0.667, 0.5325], ["Si", 0.8331, 0.9995, 0.5322], ["Si", 0.6667, 0.1668, 0.5319], ["Si", 0.8334, 0.4996, 0.532], ["Si", 0.9996, 0.8325, 0.5318], ["Si", 0.9999, 0.3335, 0.5319], ["C", 0.1667, 0.5, 0.5188], ["C", 0.3333, 0.8333, 0.5188], ["C", 0.1667, 1.0, 0.5188], ["C", 0.3333, 0.3333, 0.5188], ["C", 0.5, 0.6667, 0.5188], ["C", 0.5, 0.1667, 0.5188], ["C", 0.6667, 0.5, 0.5188], ["C", 0.8333, 0.8333, 0.5188], ["C", 0.6667, 1.0, 0.5188], ["C", 0.8333, 0.3333, 0.5188], ["C", 0.0, 0.6667, 0.5188], ["C", 0.0, 0.1667, 0.5188], ["Si", 0.1667, 0.5, 0.4783], ["Si", 0.3333, 0.8333, 0.4783], ["Si", 0.1667, 1.0, 0.4783], ["Si", 0.3333, 0.3333, 0.4783], ["Si", 0.5, 0.6667, 0.4783], ["Si", 0.5, 0.1667, 0.4783], ["Si", 0.6667, 0.5, 0.4783], ["Si", 0.8333, 0.8333, 0.4783], ["Si", 0.6667, 1.0, 0.4783], ["Si", 0.8333, 0.3333, 0.4783], ["Si", 0.0, 0.6667, 0.4783], ["Si", 0.0, 0.1667, 0.4783], ["C", 0.1667, 0.6667, 0.4648], ["C", 0.3333, 0.0, 0.4648], ["C", 0.1667, 0.1667, 0.4648], ["C", 0.3333, 0.5, 0.4648], ["C", 0.5, 0.8333, 0.4648], ["C", 0.5, 0.3333, 0.4648], ["C", 0.6667, 0.6667, 0.4648], ["C", 0.8333, 0.0, 0.4648], ["C", 0.6667, 0.1667, 0.4648], ["C", 0.8333, 0.5, 0.4648], ["C", 0.0, 0.8333, 0.4648], ["C", 0.0, 0.3333, 0.4648], ["Si", 0.1667, 0.6667, 0.4245], ["Si", 0.3333, 0.0, 0.4245], ["Si", 0.1667, 0.1667, 0.4245], ["Si", 0.3333, 0.5, 0.4245], ["Si", 0.5, 0.8333, 0.4245], ["Si", 0.5, 0.3333, 0.4245], ["Si", 0.6667, 0.6667, 0.4245], ["Si", 0.8333, 0.0, 0.4245], ["Si", 0.6667, 0.1667, 0.4245], ["Si", 0.8333, 0.5, 0.4245], ["Si", 0.0, 0.8333, 0.4245], ["Si", 0.0, 0.3333, 0.4245], ["C", 1.0, 0.5, 0.4111], ["C", 0.1667, 0.8333, 0.4111], ["C", 0.0, 0.0, 0.4111], ["C", 0.1667, 0.3333, 0.4111], ["C", 0.3333, 0.6667, 0.4111], ["C", 0.3333, 0.1667, 0.4111], ["C", 0.5, 0.5, 0.4111], ["C", 0.6667, 0.8333, 0.4111], ["C", 0.5, 1.0, 0.4111], ["C", 0.6667, 0.3333, 0.4111], ["C", 0.8333, 0.6667, 0.4111], ["C", 0.8333, 0.1667, 0.4111], ["Si", 1.0, 0.5, 0.3706], ["Si", 0.1667, 0.8333, 0.3706], ["Si", 0.0, 0.0, 0.3706], ["Si", 0.1667, 0.3333, 0.3706], ["Si", 0.3333, 0.6667, 0.3706], ["Si", 0.3333, 0.1667, 0.3706], ["Si", 0.5, 0.5, 0.3706], ["Si", 0.6667, 0.8333, 0.3706], ["Si", 0.5, 1.0, 0.3706], ["Si", 0.6667, 0.3333, 0.3706], ["Si", 0.8333, 0.6667, 0.3706], ["Si", 0.8333, 0.1667, 0.3706], ["C", 0.1667, 0.6667, 0.3571], ["C", 0.3333, 0.0, 0.3571], ["C", 0.1667, 0.1667, 0.3571], ["C", 0.3333, 0.5, 0.3571], ["C", 0.5, 0.8333, 0.3571], ["C", 0.5, 0.3333, 0.3571], ["C", 0.6667, 0.6667, 0.3571], ["C", 0.8333, 0.0, 0.3571], ["C", 0.6667, 0.1667, 0.3571], ["C", 0.8333, 0.5, 0.3571], ["C", 0.0, 0.8333, 0.3571], ["C", 0.0, 0.3333, 0.3571], ["H", 0.1667, 0.6667, 0.3343], ["H", 0.3333, 0.0, 0.3343], ["H", 0.1667, 0.1667, 0.3343], ["H", 0.3333, 0.5, 0.3343], ["H", 0.5, 0.8333, 0.3343], ["H", 0.5, 0.3333, 0.3343], ["H", 0.6667, 0.6667, 0.3343], ["H", 0.8333, 0.0, 0.3343], ["H", 0.6667, 0.1667, 0.3343], ["H", 0.8333, 0.5, 0.3343], ["H", 0.0, 0.8333, 0.3343], ["H", 0.0, 0.3333, 0.3343], ["Si", 0.0033, 0.4972, 0.9987], ["Si", 0.1645, 0.8309, 0.9985], ["Si", 0.006, 0.0031, 0.0012], ["Si", 0.1673, 0.3306, 0.0018], ["Si", 0.3345, 0.6643, 0.9992], ["Si", 0.3374, 0.1666, 0.0019], ["Si", 0.5036, 0.4986, 0.0004], ["Si", 0.666, 0.8298, 0.9996], ["Si", 0.4976, 0.9959, 0.9997], ["Si", 0.6621, 0.3274, 0.0007], ["Si", 0.8326, 0.6661, 0.0004], ["Si", 0.8263, 0.1599, 0.9979], ["C", 0.167, 0.6655, 0.0124], ["C", 0.3317, 0.9965, 0.0128], ["C", 0.1698, 0.1672, 0.0145], ["C", 0.3346, 0.4982, 0.0134], ["C", 0.4997, 0.8301, 0.0133], ["C", 0.5009, 0.3325, 0.0149], ["C", 0.667, 0.6659, 0.0137], ["C", 0.8348, 0.9988, 0.0122], ["C", 0.6653, 0.163, 0.0135], ["C", 0.8346, 0.4975, 0.0117], ["C", 0.0003, 0.833, 0.0137], ["C", 0.9969, 0.3279, 0.0124], ["Si", 0.1666, 0.6667, 0.0532], ["Si", 0.333, 0.9989, 0.0536], ["Si", 0.1672, 0.1669, 0.0545], ["Si", 0.3339, 0.5, 0.0538], ["Si", 0.4996, 0.8324, 0.0535], ["Si", 0.5001, 0.3332, 0.0544], ["Si", 0.6666, 0.6668, 0.0539], ["Si", 0.8333, 0.9999, 0.0534], ["Si", 0.6666, 0.1658, 0.0536], ["Si", 0.834, 0.4996, 0.0532], ["Si", 0.0, 0.8333, 0.0539], ["Si", 0.9985, 0.3319, 0.0534], ["C", 0.1667, 0.5, 0.0672], ["C", 0.3333, 0.8333, 0.0672], ["C", 0.1667, 1.0, 0.0672], ["C", 0.3333, 0.3333, 0.0672], ["C", 0.5, 0.6667, 0.0672], ["C", 0.5, 0.1667, 0.0672], ["C", 0.6667, 0.5, 0.0672], ["C", 0.8333, 0.8333, 0.0672], ["C", 0.6667, 1.0, 0.0672], ["C", 0.8333, 0.3333, 0.0672], ["C", 0.0, 0.6667, 0.0672], ["C", 0.0, 0.1667, 0.0672], ["Si", 0.1667, 0.5, 0.1077], ["Si", 0.3333, 0.8333, 0.1077], ["Si", 0.1667, 1.0, 0.1077], ["Si", 0.3333, 0.3333, 0.1077], ["Si", 0.5, 0.6667, 0.1077], ["Si", 0.5, 0.1667, 0.1077], ["Si", 0.6667, 0.5, 0.1077], ["Si", 0.8333, 0.8333, 0.1077], ["Si", 0.6667, 1.0, 0.1077], ["Si", 0.8333, 0.3333, 0.1077], ["Si", 0.0, 0.6667, 0.1077], ["Si", 0.0, 0.1667, 0.1077], ["C", 0.1667, 0.6667, 0.1212], ["C", 0.3333, 0.0, 0.1212], ["C", 0.1667, 0.1667, 0.1212], ["C", 0.3333, 0.5, 0.1212], ["C", 0.5, 0.8333, 0.1212], ["C", 0.5, 0.3333, 0.1212], ["C", 0.6667, 0.6667, 0.1212], ["C", 0.8333, 0.0, 0.1212], ["C", 0.6667, 0.1667, 0.1212], ["C", 0.8333, 0.5, 0.1212], ["C", 0.0, 0.8333, 0.1212], ["C", 0.0, 0.3333, 0.1212], ["Si", 0.1667, 0.6667, 0.1615], ["Si", 0.3333, 0.0, 0.1615], ["Si", 0.1667, 0.1667, 0.1615], ["Si", 0.3333, 0.5, 0.1615], ["Si", 0.5, 0.8333, 0.1615], ["Si", 0.5, 0.3333, 0.1615], ["Si", 0.6667, 0.6667, 0.1615], ["Si", 0.8333, 0.0, 0.1615], ["Si", 0.6667, 0.1667, 0.1615], ["Si", 0.8333, 0.5, 0.1615], ["Si", 0.0, 0.8333, 0.1615], ["Si", 0.0, 0.3333, 0.1615], ["C", 1.0, 0.5, 0.1749], ["C", 0.1667, 0.8333, 0.1749], ["C", 0.0, 0.0, 0.1749], ["C", 0.1667, 0.3333, 0.1749], ["C", 0.3333, 0.6667, 0.1749], ["C", 0.3333, 0.1667, 0.1749], ["C", 0.5, 0.5, 0.1749], ["C", 0.6667, 0.8333, 0.1749], ["C", 0.5, 1.0, 0.1749], ["C", 0.6667, 0.3333, 0.1749], ["C", 0.8333, 0.6667, 0.1749], ["C", 0.8333, 0.1667, 0.1749], ["Si", 1.0, 0.5, 0.2154], ["Si", 0.1667, 0.8333, 0.2154], ["Si", 0.0, 0.0, 0.2154], ["Si", 0.1667, 0.3333, 0.2154], ["Si", 0.3333, 0.6667, 0.2154], ["Si", 0.3333, 0.1667, 0.2154], ["Si", 0.5, 0.5, 0.2154], ["Si", 0.6667, 0.8333, 0.2154], ["Si", 0.5, 1.0, 0.2154], ["Si", 0.6667, 0.3333, 0.2154], ["Si", 0.8333, 0.6667, 0.2154], ["Si", 0.8333, 0.1667, 0.2154], ["C", 0.1667, 0.6667, 0.2288], ["C", 0.3333, 0.0, 0.2288], ["C", 0.1667, 0.1667, 0.2288], ["C", 0.3333, 0.5, 0.2288], ["C", 0.5, 0.8333, 0.2288], ["C", 0.5, 0.3333, 0.2288], ["C", 0.6667, 0.6667, 0.2288], ["C", 0.8333, 0.0, 0.2288], ["C", 0.6667, 0.1667, 0.2288], ["C", 0.8333, 0.5, 0.2288], ["C", 0.0, 0.8333, 0.2288], ["C", 0.0, 0.3333, 0.2288], ["H", 0.1667, 0.6667, 0.2517], ["H", 0.3333, 0.0, 0.2517], ["H", 0.1667, 0.1667, 0.2517], ["H", 0.3333, 0.5, 0.2517], ["H", 0.5, 0.8333, 0.2517], ["H", 0.5, 0.3333, 0.2517], ["H", 0.6667, 0.6667, 0.2517], ["H", 0.8333, 0.0, 0.2517], ["H", 0.6667, 0.1667, 0.2517], ["H", 0.8333, 0.5, 0.2517], ["H", 0.0, 0.8333, 0.2517], ["H", 0.0, 0.3333, 0.2517], ["O", 0.5938, 0.3978, 0.8593], ["Al", 0.1989, 0.1886, 0.9475], ["Ca", 0.6633, 0.9003, 0.7021], ["O", 0.515, 0.6126, 0.8895], ["Al", 0.7631, 0.2573, 0.7392], ["O", 0.8928, 0.9076, 0.8142], ["O", 0.6706, 0.3521, 0.729], ["Ca", 0.1951, 0.1399, 0.8391], ["O", 0.7878, 0.7848, 0.6638], ["O", 0.0156, 0.513, 0.6205], ["O", 0.2354, 0.7796, 0.7843], ["O", 0.4324, 0.3815, 0.6993], ["O", 0.4968, 0.7142, 0.668], ["Al", 0.4566, 0.0178, 0.7133], ["Al", 0.6641, 0.4967, 0.8261], ["Ca", 0.3875, 0.57, 0.7997], ["Al", 0.1657, 0.6882, 0.6429], ["O", 0.938, 0.3452, 0.7228], ["Al", 0.9624, 0.9978, 0.8991], ["Ca", 0.4433, 0.2405, 0.7677], ["O", 0.1162, 0.6078, 0.8378], ["Al", 0.1813, 0.4902, 0.949], ["O", 0.8667, 0.0779, 0.8861], ["O", 0.323, 0.6434, 0.9645], ["O", 0.0754, 0.274, 0.6732], ["O", 0.3277, 0.8265, 0.6643], ["O", 0.6834, 0.9818, 0.849], ["Al", 0.012, 0.0077, 0.7858], ["O", 0.1409, 0.8887, 0.8296], ["O", 0.172, 0.557, 0.6671], ["Al", 0.8704, 0.0229, 0.8461], ["Al", 0.9387, 0.5045, 0.8471], ["Al", 0.5726, 0.3377, 0.6964], ["O", 0.8589, 0.3404, 0.8263], ["O", 0.6351, 0.8276, 0.6207], ["O", 0.7979, 0.1405, 0.9622], ["O", 0.5153, 0.0178, 0.6208], ["O", 0.0399, 0.9038, 0.761], ["O", 0.3336, 0.7073, 0.62], ["Al", 0.9569, 0.8138, 0.8359], ["Al", 0.3358, 0.4185, 0.7241], ["Al", 0.1661, 0.845, 0.7563], ["O", 0.5272, 0.8022, 0.7976], ["O", 0.9972, 0.1837, 0.8301], ["O", 0.6413, 0.3158, 0.9661], ["Al", 0.3334, 0.6864, 0.689], ["Ca", 0.3851, 0.7192, 0.8893], ["Al", 0.1713, 0.275, 0.7692], ["O", 0.6258, 0.3679, 0.7998], ["O", 0.3816, 0.8378, 0.8444], ["O", 0.0846, 0.9529, 0.6698], ["O", 0.8609, 0.3423, 0.6601], ["Ca", 0.0649, 0.9883, 0.7143], ["O", 0.896, 0.0497, 0.7065], ["O", 0.1675, 0.3256, 0.9655], ["O", 0.9713, 0.9403, 0.8637], ["Al", 0.541, 0.9224, 0.8242], ["Ca", 0.9045, 0.0429, 0.655], ["O", 0.343, 0.1837, 0.9667], ["O", 0.15, 0.3506, 0.6217], ["Al", 0.6231, 0.69, 0.6455], ["O", 0.7012, 0.4608, 0.6727], ["O", 0.8522, 0.6197, 0.8337], ["O", 0.1392, 0.4075, 0.787], ["O", 0.9154, 0.8453, 0.9191], ["Ca", 0.818, 0.3474, 0.9348], ["O", 0.8301, 0.6447, 0.6207], ["Al", 0.9926, 0.838, 0.9512], ["Ca", 0.9092, 0.5381, 0.702], ["Al", 0.0063, 0.237, 0.7082], ["Al", 0.4845, 0.4836, 0.8642], ["O", 0.1524, 0.8239, 0.6206], ["O", 0.4995, 0.9865, 0.9652], ["O", 0.6455, 0.4253, 0.9184], ["O", 0.6289, 0.0795, 0.7315], ["O", 0.8363, 0.1627, 0.6197], ["O", 0.8402, 0.6856, 0.9656], ["Al", 0.6361, 0.9716, 0.9484], ["Al", 0.4939, 0.8608, 0.6431], ["O", 0.9752, 0.1423, 0.774], ["Ca", 0.6646, 0.6637, 0.9294], ["O", 0.3312, 0.005, 0.7419], ["O", 0.6683, 0.1971, 0.8937], ["O", 0.9728, 0.95, 0.6199], ["O", 0.8178, 0.2728, 0.7755], ["Al", 0.2438, 0.3405, 0.9009], ["O", 0.9868, 0.6576, 0.6605], ["O", 0.472, 0.1472, 0.6882], ["O", 0.5219, 0.4965, 0.9659], ["O", 0.0411, 0.0181, 0.9656], ["O", 0.3326, 0.1939, 0.6224], ["O", 0.8752, 0.4718, 0.882], ["O", 0.3009, 0.3453, 0.8659], ["O", 0.3568, 0.3199, 0.9252], ["Al", 0.957, 0.806, 0.6472], ["O", 0.1116, 0.1535, 0.9129], ["O", 0.5628, 0.0779, 0.8049], ["O", 0.0803, 0.7031, 0.7317], ["O", 0.5151, 0.5285, 0.6241], ["O", 0.2017, 0.4731, 0.9127], ["O", 0.3, 0.5568, 0.7175], ["Al", 0.22, 0.7796, 0.8237], ["O", 0.5361, 0.5523, 0.8289], ["Al", 0.0463, 0.3897, 0.6491], ["Al", 0.7035, 0.2585, 0.8042], ["Al", 0.6918, 0.0523, 0.8856], ["Ca", 0.4783, 0.9115, 0.7651], ["O", 0.1579, 0.2587, 0.7297], ["Al", 0.8255, 0.4897, 0.6437], ["Ca", 0.1282, 0.5439, 0.7501], ["O", 0.6922, 0.327, 0.6213], ["O", 0.426, 0.8372, 0.7146], ["Ca", 0.3191, 0.3556, 0.6522], ["O", 0.0191, 0.4826, 0.9631], ["O", 0.6631, 0.8351, 0.9643], ["O", 0.2086, 0.1554, 0.7908], ["Al", 0.7092, 0.1794, 0.6418], ["Al", 0.6879, 0.368, 0.8865], ["O", 0.6508, 0.0185, 0.6635], ["Al", 0.9624, 0.2713, 0.8006], ["Al", 0.5098, 0.3459, 0.946], ["O", 0.37, 0.4081, 0.7613], ["O", 0.5945, 0.9211, 0.9121], ["Ca", 0.3046, 0.0198, 0.6517], ["O", 0.1424, 0.8285, 0.9638]]}, "definitions": "The barrier for holes is the channel's valence edge less the insulator's, and that for electrons is the insulator's conduction edge less the channel's. By our own rule, the glass's valence edge passes over one filled level for every 20 anions, which in oxides usually puts it 0.2 to 0.7 eV under the highest, and with nitrogen can put it further. Its conduction edge passes over up to as many empty levels that are spread over fewer than ten atoms.", "run_times": ["r²SCAN and HSE06 on the channel's crystal (8 atoms): 8 s on 16 vCPUs (Intel Xeon).", "melt, quench and vibrations of the glass with PET-MAD, 6 runs (120 atoms): 1,281 to 2,503 s each on 4 vCPUs (AMD EPYC, Intel Xeon).", "r²SCAN relaxation of the glass in the DFT code, 6 runs (120 atoms): 113 to 518 s each on 16 vCPUs (AMD EPYC, Intel Xeon).", "levels of the glass in the DFT code, once with HSE06 and twice with dielectric-dependent PBE0, 6 runs (120 atoms): 210 to 281 s each on 16 vCPUs (AMD EPYC).", "melt and quench of the insulator on the channel with PET-MAD, 10 runs (293 atoms): 1,197 to 1,893 s each on 16 vCPUs (AMD EPYC).", "r²SCAN relaxation of the stack in the DFT code, 10 runs (389 atoms): 230 to 676 s each on 16 vCPUs (Intel Xeon)."]}